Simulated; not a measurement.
{"formula": "Ba8PdBi5", "space_group": "I-4", "property": "Bader charges", "method": {"name": "r²SCAN+rVV10, with Bader's analysis of the density", "program": "our DFT code", "known_error": "In our tests on over 100 crystals, our DFT code's and VASP's mean charges of an element differed by 0.01 e in the median, and by about 0.3 e at most, in perchlorates, where our DFT code's match a calculation with all the electrons."}, "notes": ["A Bader charge is not an oxidation state: in a salt it's usually smaller, and in an alloy it also counts how the atoms share the space.", "Our own script averages the atoms' charges, and gives any maximum of the density on a bond between two like atoms of a non-metal or metalloid to those atoms.", "Electrons between the atoms, as in an electride, count as an atom's unless the density has a maximum there.", "The values leave out spin–orbit coupling."], "caution": "The crystal's structure or ground state is in some doubt; see the notes after the results.", "values": {"mean_charges_e": {"Ba": 1.23, "Pd": -1.36, "Bi": -1.69}, "mean_basin_volumes_Å3": {"Ba": 31.1, "Pd": 44.5, "Bi": 56.4}}, "structure": {"cell": {"a": 10.468, "c": 10.503}, "sites": [["Ba", "8g", 0.0685, 0.3127, 0.9521], ["Ba", "8g", 0.0748, 0.176, 0.3043], ["Pd", "2a", 0, 0, 0], ["Bi", "2c", 0, 0.5, 0.25], ["Bi", "8g", 0.1248, 0.2498, 0.6274]], "relaxed_in": "r²SCAN+rVV10", "starting_structure": "a calculated one from the Alexandria database"}, "ground_state": {"method": "r²SCAN+rVV10", "program": "our DFT code", "energy_above_hull_meV_per_atom": 61, "magnetic_order": "none"}, "notes_on_the_results": {"notes": ["The remaining notes are on the crystal's structure and ground state.", "The ground state's Fermi level lies about 0.2 eV below a gap of about 1.0 eV, with 1 hole between them for every 14 atoms.", "Spin–orbit coupling takes the ground state's density of states at the Fermi level from 0.77 to 0.45 per eV per atom. So large a change may come from a sharp peak, and is then unreliable."]}, "run_times": {"this_property": ["Our DFT code, r²SCAN+rVV10 single point with Bader charges (14 atoms, 192 k-points): 54 s on 16 vCPUs (Intel Xeon)."]}}